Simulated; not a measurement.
{"formula": "Ag2Se2O7", "space_group": "P-1", "property": "spin–orbit splittings at the band edges", "method": {"name": "r²SCAN with spin–orbit coupling", "program": "dft", "known_error": "In our tests on 11 semiconductors with no atom heavier than tellurium, r²SCAN's split-off energies were typically 5% under the measured ones (in Carrier and Wei, arXiv:cond-mat/0403409), while its gaps are usually too narrow, and its spin splittings have had only one test against measurement (Sakano et al., arXiv:1205.3005)."}, "notes": ["The bands, and so the gap, were made self-consistent with spin–orbit coupling, with no atom moved.", "The crystal has an inversion, which with time reversal keeps every level twofold, so no band's spins are split.", "Coordinates of k are in the reciprocal axes of the conventional cell.", "The remaining notes are on the crystal's structure and ground state.", "r²SCAN puts Cu's and Ag's filled d levels too high, so such a compound's gap is typically 0.8 to 1.5 eV too narrow, and can close."], "caution": "The crystal's structure or ground state is in some doubt; see the notes after the results.", "values": {"r²SCAN_gap_without_the_coupling_eV": 1.27, "r²SCAN_gap_with_the_coupling_eV": 1.23, "valence_top_at": "zone-boundary point k = (0, 0, 0.5)", "conduction_bottom_at": "Γ", "valence_spin_splitting_meV": 0, "valence_spin_splitting_coefficient_α_eV_Å": 0, "conduction_spin_splitting_meV": 0, "conduction_spin_splitting_coefficient_α_eV_Å": 0}, "structure": {"cell": {"a": 7.058, "b": 6.978, "c": 7.092, "alpha": 65.54, "beta": 84.67, "gamma": 81.64}, "sites": [["Ag", "2i", 0.0898, 0.2611, 0.2444], ["Ag", "2i", 0.3789, 0.7146, 0.4148], ["Se", "2i", 0.1171, 0.2339, 0.728], ["Se", "2i", 0.3979, 0.7986, 0.8715], ["O", "2i", 0.035, 0.865, 0.3568], ["O", "2i", 0.0243, 0.3586, 0.8702], ["O", "2i", 0.2623, 0.7374, 0.7361], ["O", "2i", 0.2567, 0.0175, 0.9171], ["O", "2i", 0.2653, 0.3589, 0.5403], ["O", "2i", 0.4116, 0.1007, 0.2593], ["O", "2i", 0.4295, 0.6369, 0.111]], "relaxed_in": "r²SCAN", "starting_structure": "a guess, made by putting other elements into another crystal's structure, and relaxing or resizing it with learned potentials"}, "ground_state": {"method": "r²SCAN", "program": "dft", "energy_above_hull_meV_per_atom": 20, "magnetic_order": "none"}, "notes_on_the_results": {"notes": ["Without the coupling, neither edge is a threefold level that lies clear of the other bands, so no split-off energy is given.", "The remaining notes are on the crystal's structure and ground state.", "Learned potentials relaxed some other structures of this formula and put them higher, and DFT didn't calculate them, so one may still be lower."]}, "run_times": {"this_property": ["r²SCAN+SOC single point with band energies (22 atoms, 36 k-points, with a search for the band edges over many further k-points): 26 s on 16 vCPUs (AMD EPYC)."]}}